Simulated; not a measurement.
{"material": "amorphous Al₇₂Zr₂₈ oxide", "nominal_atomic_percent": {"Al": 27.27, "O": 62.12, "Zr": 10.61}, "how_its_cells_were_made": "The learned potential PET-MAD-S 1.6 cooled 6 melts of about 102 atoms (starting temperature 3500 to 4200 K) at 76 to 93 K/ps, with its pressure corrected to DFT's, to 45% of their starting temperature, and then to 300 K in a few ps. VASP, in r²SCAN+rVV10 without spin, then relaxed each glass's atoms and volume at 0 K. Springs kept the hot anions from pairing. So fast a quench leaves more disorder than a real glass has, and the composition may really crystallise or unmix.", "cell": "Number 3 of 6. One cell's values scatter about the glass's.", "atoms_in_the_cell": {"Al": 28, "O": 64, "Zr": 11}, "structure": {"method": "A learned potential's quench, last relaxed in r²SCAN+rVV10 by our DFT code.", "cubic_cell_side_angstrom": 10.456, "positions_angstrom": {"Al": [[8.3, 7.19, 10.4], [0.77, 2.25, 8.25], [4.62, 3.34, 6.67], [7.55, 3.9, 7.2], [5.26, 10.07, 0.3], [9.52, 5.3, 4.27], [1.08, 7.62, 9.84], [5.09, 8.51, 6.79], [8.05, 6.84, 6.87], [6.09, 6.3, 8.51], [5.46, 6.97, 0.8], [5.62, 0.75, 7.99], [5.89, 1.21, 5.1], [7.79, 9.23, 1.9], [7.54, 3.42, 4.45], [2.15, 4.84, 5.17], [7.88, 9.78, 6.51], [1.56, 3.86, 0.54], [10.35, 8.9, 7.35], [7.61, 6.79, 3.43], [9.98, 5.54, 1.28], [4.94, 8.65, 4.03], [3.68, 2.26, 1.44], [2.24, 7.63, 5.32], [2.72, 10.34, 3.13], [3.32, 6.12, 7.91], [6.77, 1.63, 1.89], [3.44, 2.63, 4.14]], "O": [[2.79, 6.16, 4.07], [1.2, 10.3, 2.24], [6.26, 3.23, 5.94], [2.25, 0.03, 4.79], [1.8, 3.25, 4.33], [6.87, 8.32, 6.56], [1.89, 6.34, 8.94], [3.7, 1.3, 2.98], [4.23, 6.32, 1.89], [6.81, 0.72, 6.65], [10.11, 6.97, 0.11], [2.27, 6.15, 6.48], [7.1, 7.3, 1.49], [4.68, 7.22, 7.91], [4.77, 2.25, 8.13], [10.33, 1.18, 4.04], [0.35, 5.07, 5.39], [10.35, 0.71, 0.24], [8.36, 6.32, 5.12], [8.37, 8.46, 3.38], [9.07, 4.66, 8.0], [1.56, 8.78, 6.59], [5.02, 8.41, 0.03], [6.78, 1.98, 3.67], [4.18, 1.8, 5.6], [9.44, 9.45, 5.7], [1.15, 8.02, 3.87], [0.76, 9.12, 8.99], [8.62, 3.16, 5.97], [5.75, 10.02, 4.62], [9.83, 7.16, 7.3], [9.47, 1.95, 8.68], [1.41, 5.53, 1.39], [8.42, 5.33, 0.29], [1.29, 3.53, 7.0], [3.96, 8.18, 5.48], [4.23, 4.62, 7.95], [5.49, 2.44, 0.95], [6.8, 4.84, 3.58], [0.68, 1.17, 6.69], [9.33, 6.13, 2.78], [8.44, 9.01, 0.26], [4.43, 10.0, 7.48], [2.07, 8.35, 0.61], [3.73, 0.52, 0.49], [8.83, 9.73, 8.01], [7.04, 3.38, 8.87], [1.76, 2.22, 1.34], [6.79, 5.53, 7.09], [6.4, 0.3, 9.48], [4.05, 3.67, 2.78], [9.25, 3.59, 3.72], [0.69, 3.84, 9.37], [8.93, 0.12, 2.38], [5.57, 5.62, 10.06], [3.64, 8.85, 2.87], [10.2, 3.72, 1.17], [5.87, 7.19, 3.83], [3.31, 3.63, 0.14], [7.56, 7.17, 8.81], [3.89, 4.27, 5.3], [6.37, 10.34, 1.69], [8.18, 2.04, 0.83], [2.03, 1.12, 8.78]], "Zr": [[5.1, 3.6, 9.71], [0.07, 2.67, 5.35], [8.89, 3.59, 9.88], [4.83, 5.3, 3.62], [2.38, 7.16, 2.25], [10.21, 1.74, 2.03], [2.47, 0.17, 6.69], [10.12, 9.56, 3.79], [1.76, 10.44, 0.03], [0.44, 5.32, 7.67], [8.59, 0.31, 9.7]]}}, "density": {"method": "The volume that VASP's r²SCAN+rVV10 gave after the learned potential's quench.", "known_error": "It was 4% from the measured density (root mean square) in 45 oxide glasses and dense films.", "g_per_cm3": 4.04}, "thermal_conductivity": {"method": "Calculated by the harmonic theory of Allen and Feldman, in r²SCAN+rVV10 without spin, by our plane-wave PAW DFT code. That relaxed the cell's atoms again at its volume, to 0.003 eV/Å, and found its force constants by perturbation theory, at 500 eV and Γ. They were interpolated to 4×4×4 wavevectors, with the long-ranged forces of the Born charges. A mode's diffusivity sums its couplings to the others by the heat flux, and we gave that sum's delta function a Gaussian's standard deviation of 1.4 meV, which is four spacings of the lower half of the modes. The modes have Bose–Einstein statistics, and the structure is frozen at every temperature. Anharmonicity, the long free paths of sound waves, any electrons' heat and a film's interfaces are left out.", "known_error": "It usually reads low, and it failed its check on films. For about 55 bulk oxide glasses at room temperature, it gave a median 0.8 of the measured value, and 0.65 to 1.1 for eight in ten. About a quarter of those were measured as diffusivities, which we multiplied by our own heat capacities. For 19 oxide and nitride films the median was 0.8 too, but that range was 0.5 to 1.6, and it predicted the changes between one laboratory's films no better than assuming none. In–Zn and In–Ga–Zn oxides read 0.45 to 0.75, and no oxide of Hf or Zr could be checked. Other temperatures are nearly unchecked, and the cold values can be much lower still, as Si₃N₄'s was at 100 K.", "cautions": ["Some of these results are doubtful; see the notes after them."], "at_300_k_w_per_m_k": 1.28, "along_x_y_and_z_at_300_k_w_per_m_k": [1.28, 1.3, 1.26], "by_temperature_w_per_m_k": {"100 K": 0.522, "150 K": 0.799, "200 K": 1.01, "250 K": 1.17, "300 K": 1.28, "400 K": 1.43, "500 K": 1.51, "600 K": 1.56}, "notes_on_the_results": {"cautions": ["In this cell, halving or doubling the Gaussian changes the value at 100 K by 11%."]}}, "dielectric_response": {"method": "Perturbation theory in r²SCAN+rVV10 by our DFT code, on a shifted 2×2×2 mesh, with the ions' part from the harmonic modes at Γ. One soft mode can dominate that part in a cell.", "known_error": "These weren't themselves checked against measurements. In 356 oxide cells both constants were a median 2% above those of a method in VASP, whose static constant erred by about 25% against measured oxides. That one was 1.6 to 1.8 times too high for five of nine films with much La or Zr, and only 0.4 to 0.6 of the four highest measured constants, those of Nb₂O₅, SrTa₂O₆, LaLuO₃ and a bismuth borate.", "electronic_dielectric_constant": 3.46, "static_dielectric_constant": 12.9, "mean_born_charges_e": {"Al": 2.91, "O": -2.1, "Zr": 4.8}}, "run_times": ["r²SCAN+rVV10 relaxation, perturbation theory with a field and Allen–Feldman sums in our DFT code (103 atoms): 352 s on 16 vCPUs (AMD EPYC)."]}